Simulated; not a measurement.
{"formula": "Y2Mo3O12", "space_group": "Pbcn", "property": "Bader charges", "method": {"name": "r²SCAN, with Bader's analysis of the density", "program": "our DFT code", "known_error": "In our tests on over 100 crystals, our DFT code's and VASP's mean charges of an element differed by 0.01 e in the median, and by about 0.3 e at most, in perchlorates, where our DFT code's match a calculation with all the electrons."}, "notes": ["A Bader charge is not an oxidation state: in a salt it's usually smaller, and in an alloy it also counts how the atoms share the space.", "Our own script averages the atoms' charges, and gives any maximum of the density on a bond between two like atoms of a non-metal or metalloid to those atoms.", "The remaining notes are on the crystal's structure and ground state.", "A real form can lie above another if it is made at high pressure or temperature. DFT can also misrank two forms, as r²SCAN puts rutile above anatase, and hcp Co above bcc.", "In a wide-gap oxide of Ti, V, Nb, Ta, Mo or W, the gap in r²SCAN is typically 0 to 15% below the measured edge of absorption, by our tests."], "caution": "The crystal's structure or ground state is in some doubt; see the notes after the results.", "structure": {"cell": {"a": 13.982, "b": 10.019, "c": 10.129}, "sites": [["Y", "8d", 0.118, 0.2491, 0.0327], ["Mo", "4c", 0, 0.9741, 0.25], ["Mo", "8d", 0.1433, 0.3924, 0.3837], ["O", "8d", 0.033, 0.3211, 0.4286], ["O", "8d", 0.0605, 0.1272, 0.8651], ["O", "8d", 0.0835, 0.0763, 0.1676], ["O", "8d", 0.1393, 0.4339, 0.9111], ["O", "8d", 0.1644, 0.361, 0.2149], ["O", "8d", 0.2354, 0.3212, 0.48]], "relaxed_in": "r²SCAN", "starting_structure": "a calculated one from the Materials Project"}, "values": {"mean_charges_e": {"Y": 2.36, "Mo": 2.77, "O": -1.09}, "mean_basin_volumes_Å3": {"Y": 12.8, "Mo": 11.5, "O": 19.7}}, "ground_state": {"method": "r²SCAN", "program": "our DFT code", "energy_above_hull_meV_per_atom": 8, "magnetic_order": "none"}, "notes_on_the_results": {"notes": ["The basins leave out 16% of the cell, where the density is under 0.001 electrons per bohr³.", "The remaining notes are on the crystal's structure and ground state.", "The crystal lies 8 meV per atom above another structure of this formula, one built by analogy with a form of Sm₂Mo₃O₁₂, in space group C2/c."]}, "run_times": {"this_property": ["Our DFT code, r²SCAN single point with Bader charges (68 atoms, 36 k-points): 61 s on 16 vCPUs (Intel Xeon)."]}}